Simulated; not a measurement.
{"formula": "ZnInAsTe", "space_group": "R3m", "property": "spin–orbit splittings at the band edges", "method": {"name": "r²SCAN with spin–orbit coupling", "program": "dft", "known_error": "In our tests on 11 semiconductors with no atom heavier than tellurium, r²SCAN's split-off energies were typically 5% under the measured ones (in Carrier and Wei, arXiv:cond-mat/0403409), while its gaps are usually too narrow, and its spin splittings have had only one test against measurement (Sakano et al., arXiv:1205.3005)."}, "notes": ["The bands, and so the gap, were made self-consistent with spin–orbit coupling, with no atom moved.", "The remaining notes are on the crystal's structure and ground state.", "Without spin–orbit coupling, a narrow gap in r²SCAN+rVV10 of a compound of Sb, Te, Hg or Tl can be too wide as well as too narrow.", "With spin–orbit coupling a gap in r²SCAN+rVV10 is usually too narrow, so it needn't be nearer the real one than the gap without."], "values": {"r²SCAN_gap_without_the_coupling_eV": 0.68, "r²SCAN_gap_with_the_coupling_eV": 0.5, "valence_top_at": "Γ", "conduction_bottom_at": "Γ", "valence_split_off_energy_eV": 0.54, "valence_spin_splitting_meV": 0, "valence_spin_splitting_coefficient_α_eV_Å": "under 0.05", "conduction_spin_splitting_meV": 2, "conduction_spin_splitting_coefficient_α_eV_Å": 0.47}, "structure": {"cell": {"a": 4.302, "c": 21.1}, "sites": [["Zn", "3a", 0, 0, 0], ["In", "3a", 0, 0, 0.4875], ["As", "3a", 0, 0, 0.1148], ["Te", "3a", 0, 0, 0.6226]], "relaxed_in": "r²SCAN+rVV10", "starting_structure": "a calculated one, made by putting other elements into a structure from the Materials Project or the Crystallography Open Database and relaxing it with the learned potential PET-OMat"}, "ground_state": {"method": "r²SCAN+rVV10", "program": "dft", "energy_above_hull_meV_per_atom": 10, "magnetic_order": "none"}, "notes_on_the_results": {"notes": ["Without the coupling, the valence edge at Γ has three levels within 34 meV. With it, the second pair of levels there lies 27 meV lower than the first, and the third 558 meV lower. That fits one threefold level which the crystal field has split, with a split-off energy of 544 meV, though the levels' orbitals weren't examined.", "Without the coupling, the conduction edge isn't a threefold level that lies clear of the other bands, so it gets no split-off energy.", "Spins at the valence edge: the band's two branches lie within 1 meV of each other. Near Γ they have no splitting that is linear in k, or one with a coefficient under 0.05 eV Å.", "Spins at the conduction edge: the band's two branches lie 2.1 meV apart. Near Γ they part by 2αk, with a linear coefficient α of 0.47 eV Å across [0 0 1] and next to nothing along it. The spins circle round the point at right angles to k, in Rashba's pattern. Their component along any one axis makes up at most 50% of their squared length, with each direction of k weighted by its splitting squared."]}, "run_times": {"this_property": ["r²SCAN single point, 2 runs (4 atoms): 3 s (108 k-points) and 5 s (392 k-points) on 4 vCPUs (AMD EPYC).", "r²SCAN single point with band energies, 4 runs (4 atoms, 196 k-points): from 4 s (bands at 12 k-points) to 10 s (bands at 150 k-points) on 4 vCPUs (AMD EPYC), summing to 23 s.", "r²SCAN+SOC single point with band energies (4 atoms, 196 k-points, with a search for the band edges): 13 s on 16 vCPUs (AMD EPYC).", "Together these used 5.5 vCPU-minutes."]}}